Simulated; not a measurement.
{"material": "amorphous In₆₄Zn₂₁Ga₉Sn₆ oxide", "nominal_atomic_percent": {"Ga": 3.71, "In": 26.39, "O": 58.76, "Sn": 2.47, "Zn": 8.66}, "how_its_cells_were_made": "The learned potential PET-MAD-S 1.6 cooled 6 melts of about 100 atoms (starting temperature 3000 to 3400 K) at 65 to 200 K/ps, with its pressure corrected to DFT's, to 45% of their starting temperature, and then to 300 K in a few ps. VASP, in r²SCAN+rVV10 without spin, then relaxed each glass's atoms and volume at 0 K. Springs kept the hot anions from pairing. So fast a quench leaves more disorder than a real glass has, and the composition may really crystallise or unmix.", "cell": "Number 1 of 6. One cell's values scatter about the glass's.", "atoms_in_the_cell": {"Ga": 4, "In": 26, "O": 58, "Sn": 2, "Zn": 9}, "structure": {"method": "A learned potential's quench, last relaxed in r²SCAN+rVV10 by our DFT code.", "cubic_cell_side_angstrom": 10.893, "positions_angstrom": {"Ga": [[4.99, 8.12, 6.79], [8.04, 8.55, 8.23], [4.94, 3.65, 5.52], [6.12, 2.83, 10.3]], "In": [[10.73, 5.53, 1.67], [8.97, 10.49, 3.09], [2.96, 0.09, 3.57], [10.1, 8.37, 10.72], [8.76, 2.27, 1.27], [8.82, 3.39, 7.55], [10.0, 0.13, 8.87], [1.23, 3.02, 7.01], [3.67, 1.61, 0.8], [3.72, 6.66, 4.23], [3.75, 8.83, 1.22], [7.11, 0.38, 6.45], [0.4, 3.18, 10.18], [5.7, 4.82, 8.16], [0.89, 0.06, 0.91], [2.09, 6.06, 10.4], [6.03, 4.35, 2.58], [5.97, 9.01, 3.94], [7.51, 6.07, 5.4], [8.3, 5.11, 10.35], [0.55, 8.31, 2.99], [0.19, 5.78, 4.78], [9.19, 3.0, 4.51], [10.71, 6.25, 7.79], [5.38, 7.47, 9.79], [1.78, 8.71, 7.18]], "O": [[10.28, 9.62, 1.64], [2.7, 1.64, 7.63], [0.22, 7.51, 6.14], [5.21, 9.84, 5.84], [0.31, 10.18, 7.2], [8.21, 7.74, 6.44], [3.78, 7.05, 0.1], [0.62, 9.98, 9.91], [5.62, 0.9, 7.78], [3.92, 4.09, 6.99], [7.46, 0.69, 1.73], [4.52, 4.71, 4.06], [2.45, 10.74, 5.48], [7.55, 8.94, 2.5], [1.75, 4.25, 8.86], [1.98, 1.44, 2.3], [8.43, 1.96, 6.15], [4.91, 1.79, 5.1], [2.1, 9.51, 2.47], [10.53, 2.17, 8.26], [7.29, 2.91, 3.53], [1.42, 4.51, 0.7], [0.46, 2.19, 5.22], [8.58, 10.21, 7.42], [4.57, 6.64, 8.01], [3.23, 7.65, 6.08], [0.78, 7.29, 0.77], [8.45, 9.69, 10.05], [7.28, 5.79, 3.33], [7.32, 3.39, 9.0], [1.21, 5.0, 6.4], [5.42, 1.19, 10.55], [6.53, 4.39, 6.28], [9.77, 4.76, 8.82], [4.61, 7.88, 2.83], [9.82, 1.59, 2.99], [3.02, 10.55, 0.28], [1.75, 6.61, 3.59], [4.86, 10.66, 2.86], [3.44, 9.89, 8.09], [10.43, 9.81, 4.44], [9.27, 4.78, 5.81], [7.03, 3.75, 0.77], [5.74, 7.28, 5.26], [5.54, 9.24, 0.0], [9.7, 3.96, 0.58], [8.98, 6.67, 0.68], [7.25, 10.87, 4.39], [6.9, 6.18, 9.31], [9.96, 6.88, 3.31], [4.71, 3.92, 9.83], [10.23, 1.34, 0.0], [10.69, 4.19, 3.38], [4.88, 2.55, 2.2], [9.59, 7.69, 8.81], [6.16, 8.8, 8.23], [2.16, 1.88, 10.28], [1.67, 7.02, 8.55]], "Sn": [[6.11, 1.3, 3.26], [4.0, 0.44, 6.65]], "Zn": [[0.78, 2.56, 3.24], [9.74, 8.92, 6.07], [2.3, 0.07, 9.3], [5.4, 10.51, 9.32], [0.44, 0.31, 5.59], [2.84, 5.81, 7.29], [8.21, 7.14, 2.38], [7.23, 9.91, 0.67], [3.29, 3.03, 8.93]]}}, "density": {"method": "The volume that VASP's r²SCAN+rVV10 gave after the learned potential's quench.", "known_error": "It was 4% from the measured density (root mean square) in 45 oxide glasses and dense films.", "g_per_cm3": 6.45}, "thermal_conductivity": {"method": "Calculated by the harmonic theory of Allen and Feldman, in r²SCAN+rVV10 without spin, by our plane-wave PAW DFT code. That relaxed the cell's atoms again at its volume, to 0.003 eV/Å, and found its force constants by perturbation theory, at 500 eV and Γ. They were interpolated to 4×4×4 wavevectors, with the long-ranged forces of the Born charges. A mode's diffusivity sums its couplings to the others by the heat flux, and we gave that sum's delta function a Gaussian's standard deviation of 0.98 meV, which is four spacings of the lower half of the modes. The modes have Bose–Einstein statistics, and the structure is frozen at every temperature. Anharmonicity, the long free paths of sound waves, any electrons' heat and a film's interfaces are left out.", "known_error": "It usually reads low, and it failed its check on films. For about 55 bulk oxide glasses at room temperature, it gave a median 0.8 of the measured value, and 0.65 to 1.1 for eight in ten. About a quarter of those were measured as diffusivities, which we multiplied by our own heat capacities. For 19 oxide and nitride films the median was 0.8 too, but that range was 0.5 to 1.6, and it predicted the changes between one laboratory's films no better than assuming none. In–Zn and In–Ga–Zn oxides read 0.45 to 0.75, and no oxide of Hf or Zr could be checked. Other temperatures are nearly unchecked, and the cold values can be much lower still, as Si₃N₄'s was at 100 K.", "at_300_k_w_per_m_k": 0.79, "along_x_y_and_z_at_300_k_w_per_m_k": [0.749, 0.789, 0.833], "by_temperature_w_per_m_k": {"100 K": 0.45, "150 K": 0.588, "200 K": 0.682, "250 K": 0.746, "300 K": 0.79, "400 K": 0.843, "500 K": 0.871, "600 K": 0.887}}, "dielectric_response": {"method": "Perturbation theory in r²SCAN+rVV10 by our DFT code, on a shifted 2×2×2 mesh, with the ions' part from the harmonic modes at Γ. One soft mode can dominate that part in a cell.", "known_error": "These weren't themselves checked against measurements. In 356 oxide cells both constants were a median 2% above those of a method in VASP, whose static constant erred by about 25% against measured oxides. That one was 1.6 to 1.8 times too high for five of nine films with much La or Zr, and only 0.4 to 0.6 of the four highest measured constants, those of Nb₂O₅, SrTa₂O₆, LaLuO₃ and a bismuth borate.", "electronic_dielectric_constant": 4.33, "static_dielectric_constant": 14.4, "mean_born_charges_e": {"Ga": 2.92, "In": 3.21, "O": -2.11, "Sn": 3.92, "Zn": 2.17}}, "notes_on_the_results": {"remarks": ["1 of the 6 melts showed Bragg peaks at first, and ended amorphous only when cooled again, faster."]}, "run_times": ["r²SCAN+rVV10 relaxation, perturbation theory with a field and Allen–Feldman sums in our DFT code (99 atoms): 707 s on 16 vCPUs (AMD EPYC)."]}